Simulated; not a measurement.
{"formula": "Pd4Pt2Zn", "space_group": "C2/m", "property": "relaxed structure and formation energy", "method": {"name": "r²SCAN", "program": "dft", "known_error": "On alloys and other crystals with few anions or none in our tests, it missed measured formation enthalpies by 0.05 eV per atom and volumes by 1.5% on average. Its competing phases and elements may have used any of our builds. Put on one zero, their energies agreed within 0.13 meV per atom in nine of ten, but about one magnetic run in fifty ended in another state."}, "notes": ["A learned potential took the relaxation's first steps, and DFT finished it. No distortion of lower symmetry was looked for, except any that an order of spins or orbitals brings, so the crystal may be unstable against one.", "The values with spin–orbit coupling rest on a further run, with no atom moved. All the others leave it out.", "The hull is built from a list of measured and predicted phases of these elements, in the same method. Most of those were relaxed by a learned potential and then loosely by DFT, which in a few left the potential's cell as it was.", "In our tests the cohesive energies of 22 transition metals missed by 0.4 eV per atom on average, and a compound carries its elements' errors in proportion.", "The states at the Fermi level are averaged over about 0.1 eV.", "A label such as Pd1 counts that element's sites, in the structure's order.", "The formation energy is relative to fcc Pd (ferromagnetic in r²SCAN, unlike the real metal; the moments lower that metal by about 10 meV per Pd atom), fcc Pt and hcp Zn.", "Our list of phases has no other structure of this formula, so none was compared."], "structure": {"cell": {"a": 8.675, "b": 3.876, "c": 6.219, "beta": 98.81}, "sites": [["Pd", "4i", 0.2863, 0, 0.8615], ["Pd", "4i", 0.4312, 0, 0.2829], ["Pt", "4i", 0.1433, 0, 0.4252], ["Zn", "2a", 0, 0, 0]], "relaxed_in": "r²SCAN", "before_relaxation": {"source": "a guess, made by putting other elements into another crystal's structure, and relaxing or resizing it with learned potentials", "space_group": "C2/m", "cell": {"a": 8.593, "b": 3.9, "c": 6.236, "beta": 98.95}, "sites": [["Pd", "4i", 0.2879, 0, 0.8616], ["Pd", "4i", 0.4296, 0, 0.2833], ["Pt", "4i", 0.1425, 0, 0.4237], ["Zn", "2a", 0, 0, 0]]}}, "values": {"formation_energy_eV_per_atom": -0.223, "energy_above_hull_meV_per_atom": 9, "cohesive_energy_eV_per_atom": 4.4, "band_gap_eV": 0.0, "states_at_fermi_level_per_eV_per_atom": 1.13, "unenhanced_sommerfeld_coefficient_mJ_per_K2_per_mol_of_atoms": 2.65, "density_g_per_cm3": 14.16, "volume_Å3_per_atom": 14.76, "magnetic_order": "none", "formation_energy_with_spin_orbit_eV_per_atom": -0.222, "band_gap_with_spin_orbit_eV": 0.0, "states_at_fermi_level_with_spin_orbit_per_eV_per_atom": 1.07, "dimensions_of_bonding": 3, "is_polar": false, "nearest_neighbours_Å": {"Pd–Pt": 2.72, "Pd–Pd": 2.73, "Pd–Zn": 2.73}, "neighbours": {"Pd1": "6 Pd (3 at 2.73, 1 at 2.74 and 2 at 2.76 Å), 3 Zn (2 at 2.73 and 1 at 2.75 Å) and 3 Pt (2 at 2.76 and 1 at 2.81 Å) [cuboctahedron]", "Pd2": "5 Pt (2 at 2.72, 1 at 2.77 and 2 at 2.80 Å), 5 Pd at 2.73 to 2.78 Å and 2 Zn at 2.74 Å [cuboctahedron]", "Pt": "8 Pd at 2.72 to 2.81 Å, 3 Pt (2 at 2.74 and 1 at 2.79 Å) and 1 Zn at 2.74 Å [cuboctahedron]", "Zn": "10 Pd (4 at 2.73, 4 at 2.74 and 2 at 2.75 Å) and 2 Pt at 2.74 Å [cuboctahedron]"}, "shortest_distances_of_other_pairs_Å": {"Zn–Zn": 3.88}, "lowest_mixture_of_other_formulas": [{"formula": "Pd6PtZn", "space_group": "Fm-3m", "share_of_atoms": 0.571, "formation_energy_eV_per_atom": -0.2, "structure_is_by_analogy": true}, {"formula": "Pd2Pt3Zn", "space_group": "Fddd", "share_of_atoms": 0.429, "formation_energy_eV_per_atom": -0.274, "structure_is_by_analogy": true}], "energy_above_that_mixture_meV_per_atom": 9}, "notes_on_the_results": {"notes": ["The relaxed crystal is itself among the listed phases, one built by analogy with a form of Pd₄Pt₂Bi.", "No lower state came from starting with parallel or opposed spins."]}, "run_times": {"relaxation_and_ground_state": ["The learned potential PET-MAD, first guess at the structure, which DFT may not use (7 atoms): 14 s on 4 vCPUs (AMD EPYC).", "r²SCAN single point, 13 runs (7 atoms): from 10 s (360 k-points, light settings) to 36 s (320 k-points, spin-polarised, light settings) on 4 vCPUs, summing to 4.9 min.", "r²SCAN single point, 4 runs (14 atoms, spin-polarised, light settings): from 13 s (160 k-points) to 19 s (180 k-points) on 16 vCPUs (AMD EPYC), summing to 62 s.", "r²SCAN relaxation (7 atoms, 400 k-points, 5 steps): 9 s on 16 vCPUs (AMD EPYC).", "r²SCAN single point with band energies (7 atoms, 480 k-points, bands at 593 k-points): 14 s on 16 vCPUs (AMD EPYC).", "r²SCAN single point with density of states (7 atoms, 240 k-points, 1,920-point k-mesh for the density of states): 9 s on 16 vCPUs (AMD EPYC).", "r²SCAN+SOC single point with density of states (7 atoms, 240 k-points, 1,920-point k-mesh for the density of states): 34 s on 16 vCPUs (AMD EPYC).", "Together these used 55 vCPU-minutes."]}}